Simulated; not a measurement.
{"formula": "CeCoAl", "space_group": "C2/m", "property": "surface energy and work function", "of": {"face": "(2 0 -1)", "termination": "Ce, with Al at 1.01 Å beneath it as cut"}, "method": {"name": "r²SCAN on a slab", "program": "dft", "known_error": "In our r²SCAN tests, work functions were 0.2 eV too low on average and up to 0.7 (37 faces of 16 crystals), and five elements' mean surface energies within 21% of measurement; compounds' are untested."}, "notes": ["The slab has no spin, so any moment that Ce or Co would take up at the face is left out.", "The surface stress is rough: in our test on one face of a metal, it went from 0.8 to 1.9 N/m with the mesh and the thickness.", "The slab is bare and stoichiometric. A learned potential (PET-OMat) chose its cut and starting positions, from which r²SCAN relaxed it. A reconstruction may have been missed, and no other thickness was tried.", "The remaining notes are on the crystal's structure and ground state.", "r²SCAN leaves the 4f electron of trivalent Ce at the Fermi level, which can make an insulator a metal. A partly filled 4f shell has several states in r²SCAN, and a calculation can end in one that is up to 0.1 eV per atom above the lowest."], "caution": "Some of these results are doubtful; see the notes after them.", "structure": {"cell": {"a": 11.315, "b": 4.468, "c": 4.678, "beta": 110.86}, "sites": [["Ce", "4i", 0.1316, 0, 0.3602], ["Co", "4i", 0.1851, 0, 0.8419], ["Al", "4i", 0.4154, 0, 0.1689]], "relaxed_in": "r²SCAN", "starting_structure": "a calculated one from the Materials Project", "slab": {"atoms": 24, "thickness_A": 16.7, "surface_cell": {"a": 4.47, "b": 6.33, "gamma": 69.3}}}, "values": {"surface_energy_J_per_m2": 1.27, "work_function_eV": 2.46, "tensile_surface_stress_averaged_over_directions_N_per_m": 2.5, "outer_atoms_move_out_from_slab_middle_A": {"Ce": -0.03}}, "ground_state": {"method": "r²SCAN", "program": "dft", "energy_above_hull_meV_per_atom": 0, "magnetic_order": "none"}, "notes_on_the_results": {"notes": ["Those differ slightly, which adds to the error of any difference between the runs, and can by itself fail a check.", "The cut breaks 15.1 Ce–Al (3.23 Å), 11.3 Ce–Ce (3.37 to 3.62 Å), 7.6 Ce–Co (2.70 Å) and 3.8 Al–Al (2.88 Å) bonds per nm², for the two new faces together.", "The remaining notes are on the crystal's structure and ground state.", "Learned potentials relaxed some other structures of this formula and put them higher, and DFT didn't calculate them, so one may still be lower."]}, "run_times": {"this_property": ["The learned potential PET-OMat, first guess at the structure, which DFT may not use (6 atoms): 13 s on 4 vCPUs (AMD EPYC).", "The learned potential PET-OMat, screening and relaxations of candidate slabs, 3 runs (at most 112 atoms): from 50 s (1 face) to 2.6 min (12 faces) on 16 vCPUs, summing to 4.3 min.", "r²SCAN relaxation in a fixed cell (24 atoms, 81 k-points, cell with vacuum, 7 steps): 8.0 min on 16 vCPUs (Intel Xeon).", "r²SCAN relaxation in a fixed cell (18 atoms, 72 k-points, cell with vacuum, 11 steps): 28 s on one H100 GPU.", "r²SCAN single point (24 atoms, 169 k-points, cell with vacuum): 29 s on one H100 GPU.", "r²SCAN single point (6 atoms, 2,535 k-points): 44 s on 16 vCPUs (AMD EPYC).", "r²SCAN single point, 3 runs: from 1.8 min (6 atoms, 2,704 k-points) to 8.1 min (18 atoms, 156 k-points, cell with vacuum) on 4 vCPUs, summing to 13 min.", "r²SCAN relaxation in a fixed cell (24 atoms, 81 k-points, cell with vacuum, 6 steps): 54 s on 16 vCPUs (AMD EPYC).", "r²SCAN single point (24 atoms, 169 k-points, cell with vacuum): 53 s on 16 vCPUs (AMD EPYC).", "Together these used 4.8 vCPU-hours and 57 s of an H100.", "These runs were for 3 cuts of its faces together."]}}